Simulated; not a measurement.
{"property": "migration barrier of a dopant or an impurity", "host": "ZnS", "host_structure": "zinc-blende", "guest": "O", "defect": "interstitial O", "charge": -2, "unpaired_electrons": 0, "choice_of_charge": "A rough first look in r²SCAN tried the charges +2, 0 and −2, and set aside +2, for which it had no lowest form that held its carriers. This one was taken as the lowest of the rest over part of the gap. It needn't be the stable one at a given Fermi level.", "definition": "The highest point of the lowest path that was found on which the guest can travel without end in at least one direction, counted from the defect's lowest form (a form is a relaxed local minimum), at a fixed charge and spin. As for diffusion in equilibrium, the path needn't pass through that form, though a guest that starts there has to get out of it first. The guest may take a host atom's site while that atom stays beside it (within 3.3 Å for the lowest form, unless the path has a lower one, and about 4.7 Å on the way, or 0.3 Å more in the larger cell). It leaves out the energy to form the defect, and any trapping at others.", "method": "Plane-wave PAW DFT in our DFT code, on the host's r²SCAN lattice, with the supercell fixed and all atoms free. Forms were relaxed from many starts and joined by climbing-image elastic bands, in r²SCAN at 420 eV, in 64 sites with 2×2×2 k-points. The search then went on from its low forms and hops in 216 sites with one mean-value k-point. In all it took 43 relaxations and 18 bands in r²SCAN. r²SCAN's barrier is from single points on the deciding structures, at 520 eV with 2×2×2 k-points. HSE06's adds to each of those the change from r²SCAN to HSE06 in the 64-site cell, where both relaxed the forms and the bands. HSE06 had no search of its own. The barrier has no spin polarisation. Single points at 420 eV, with the searches' k-points, then tested the lowest form and the highest saddle against r²SCAN's triplet and, if that lay under 2.5 eV above, against a start with opposite spins. Warnings about magnetism can come from those. A charged cell has a uniform background, and no correction, which would nearly cancel in a barrier. There is no zero-point, thermal, spin–orbit or added dispersion term.", "known_errors": "Against measured barriers of interstitials, r²SCAN missed 13 in covalent semiconductors, mostly silicon, by 0.11 eV on average (at worst 0.75 too low); 5 of H, Li and He in TiO₂, SnO₂ and In₂O₃ by 0.42 eV on average (at worst 1.15 too low); and 10 loosely measured ones, most in nitrides, by 0.43 eV on average (at worst 1.15 too low). HSE06 did about as well. None was of a halogen or in HfO₂, ZrO₂ or Al₂O₃, and a measured barrier can include trapping or be along a harder direction. The search can miss a lower form or path. A second one, with other random starts and twice the effort, moved 3 of 97 barriers by over 0.1 eV. VASP, on the same structures, came within 0.02 eV of 18 r²SCAN barriers of closed-shell defects in hosts with a gap, on average, and 0.11 at worst.", "migration_barrier_eV": {"r2SCAN": 1.76, "HSE06": 1.74}, "r2SCAN_barrier_is_for_travel": "in all three dimensions", "directions": {"about": "These are r²SCAN's as relaxed, and those by extent count from form A. Directions and planes are in the conventional cell, and stand for their equivalents, which together may span more dimensions than one path does. All but the lowest had a lighter search, and so are upper bounds.", "r2SCAN_barriers_by_extent_of_travel_eV": {"in all three dimensions": 1.76}}, "path": {"about": "Structures and energies here are r²SCAN's as relaxed, before the final single points, and energies count from form A. A letter stands for all of a form's copies by symmetry, and a hop may be taken either way. Up to five of the lowest forms are listed, with those on the path. Other atoms than those named may lie well off their sites.", "forms": {"A": {"r2SCAN_energy_eV": 0.0, "is": "O between the sites. Nearest to the guest are 4 Zn at 1.97 to 1.98 Å."}, "B": {"r2SCAN_energy_eV": 1.94, "is": "O between the sites, with a displaced S atom 2.8 Å from it. Nearest to the guest are 3 Zn at 1.85 to 1.98 Å."}, "C": {"r2SCAN_energy_eV": 2.08, "is": "O between the sites, with a displaced S atom 2.8 Å from it. Nearest to the guest are 3 Zn at 1.87 to 1.99 Å."}}, "hops": [{"hop": 1, "between": ["A", "A"], "largest_moves": "O by 3.8 Å", "r2SCAN_energies_along_it_eV": [0.0, 0.65, 1.24, 1.76, 1.71, 1.17, 0.47, 0.0], "is_the_highest": true}], "a_sequence_of_hops_that_repeats": [1], "at_the_highest_saddle": "Nearest to the guest are 3 Zn at 1.98 to 2.06 Å."}, "r2SCAN_as_relaxed_by_sites_in_the_supercell_eV": {"64": 1.88, "216": 1.76, "64, for the larger cell's form and saddle": 1.88}, "structures": {"about": "The cells are the host's r²SCAN ones. The atoms are those within 4.5 Å of the guest, in Å from it, as r²SCAN relaxed them. The saddle needn't lie beside the lowest form.", "space_group": "F-43m (216)", "conventional_cell_ang": [[5.389, 0.0, 0.0], [0.0, 5.389, 0.0], [0.0, 0.0, 5.389]], "supercell_ang": [[0.0, -16.167, 0.0], [-16.167, 0.0, 0.0], [0.0, 0.0, -16.167]], "lowest_form": ["O 0.00 0.00 0.00", "Zn -1.14 1.14 -1.14", "Zn -1.14 -1.14 1.14", "Zn 1.14 1.14 1.14", "Zn 1.14 -1.14 -1.14", "S -2.91 0.00 0.00", "S 0.00 0.00 -2.91", "S 0.00 0.00 2.91", "S 0.00 2.91 0.00", "S 0.00 -2.91 0.00", "S 2.91 0.00 0.00"], "highest_saddle": ["O 0.00 0.00 0.00", "Zn 0.20 1.97 -0.05", "Zn -1.97 -0.20 -0.05", "Zn 0.20 -0.20 2.04", "S -1.43 1.43 1.64", "Zn 0.36 -0.36 -2.59", "S 1.89 1.07 -1.63", "S -1.08 -1.89 -1.63", "S 1.80 -1.80 1.18", "Zn 2.99 -0.36 -0.19", "Zn 0.35 -2.99 -0.19", "S -0.98 3.62 -1.44", "S -3.62 0.98 -1.44", "S 1.63 3.61 1.17", "S -3.61 -1.63 1.17", "S 1.62 0.97 3.79", "S -0.97 -1.62 3.79", "Zn -2.34 2.34 -2.82", "S -0.97 0.97 -4.13"]}, "warnings_in_any_run_including_those_set_aside": {"cutoff_below_recommended": "The cutoff of 420 eV is below the recommended 500 eV.", "neb_end_point": "The first end point is at least 0.079 eV higher than another geometry on the same side of the energy maximum, so the barrier from this end point is underestimated.", "lost_moment": "An atom or the cell lost its initial magnetic moment."}, "run_times": ["a first look at one charge, with several r²SCAN relaxations side by side, in our DFT code (65 atoms): 792 s on 16 vCPUs (AMD EPYC).", "a stretch of the search, which is many r²SCAN relaxations and elastic bands, in our DFT code, 2 runs (65 to 217 atoms): 2,280 to 4,639 s each on 16 vCPUs (AMD EPYC).", "r²SCAN single point, in our DFT code, 2 runs (65 atoms): 50 to 381 s each on 16 vCPUs (AMD EPYC).", "r²SCAN single point, at the higher cutoff and on the finer mesh, in our DFT code, 2 runs (217 atoms): 292 to 355 s each on 16 vCPUs (AMD EPYC).", "relaxations in r²SCAN and then in HSE06, in our DFT code (65 atoms): 284 s on 16 vCPUs (Intel Xeon).", "elastic bands in r²SCAN and then in HSE06, with their ends' relaxations, in our DFT code (65 atoms): 1,022 s on 16 vCPUs (AMD EPYC).", "HSE06 single point, in our DFT code (65 atoms): 99 s on 16 vCPUs (AMD EPYC).", "r²SCAN single points that test a closed shell against spin-polarised states, in our DFT code, 3 runs (65 to 217 atoms): 137 to 655 s each on 16 vCPUs (AMD EPYC)."]}